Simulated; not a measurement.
{"formula": "BaCaMg2Ni", "space_group": "P4/mmm", "property": "relaxed structure and formation energy", "method": {"name": "r²SCAN", "program": "dft", "known_error": "On magnetic metals in our tests, it missed measured formation enthalpies by 0.08 eV per atom and volumes by 2% on average. Its competing phases and elements may have used any of our builds. Put on one zero, their energies agreed within 0.13 meV per atom in nine of ten, but about one magnetic run in fifty ended in another state."}, "notes": ["A learned potential took the relaxation's first steps, and DFT finished it. No distortion of lower symmetry was looked for, except any that an order of spins or orbitals brings, so the crystal may be unstable against one.", "The hull is built from a list of measured and predicted phases of these elements, in the same method. Most of those were relaxed by a learned potential and then loosely by DFT, which in a few left the potential's cell as it was.", "In our tests the cohesive energies of 22 transition metals missed by 0.4 eV per atom on average, and a compound carries its elements' errors in proportion.", "The states at the Fermi level are averaged over about 0.1 eV.", "Our list of phases has no other structure of this formula, so none was compared.", "r²SCAN can give a metal moments that are too large, or that the real one lacks, and can choose the wrong order."], "values": {"formation_energy_eV_per_atom": -0.024, "energy_above_hull_meV_per_atom": 89, "cohesive_energy_eV_per_atom": 2.46, "band_gap_eV": 0.0, "states_at_fermi_level_per_eV_per_atom": 0.59, "unenhanced_sommerfeld_coefficient_mJ_per_K2_per_mol_of_atoms": 1.38, "density_g_per_cm3": 3.27, "volume_Å3_per_atom": 28.89, "magnetic_order": "ferromagnetic", "kind_of_order_is_decided_in_this_method": true, "net_moment_μB_per_formula_unit": 0.74, "dimensions_of_bonding": 3, "is_polar": false, "nearest_neighbours_Å": {"Mg–Ni": 2.62, "Ca–Ni": 2.63, "Ba–Ca": 3.7}, "neighbours": {"Ba": "4 Ca at 3.70 Å and 8 Mg at 3.71 Å [cuboctahedron]", "Ca": "2 Ni at 2.63 Å (180° apart), 4 Ba at 3.70 Å and 8 Mg at 3.71 Å", "Mg": "2 Ni at 2.62 Å (180° apart), 4 Mg at 3.70 Å, 4 Ba at 3.71 Å and 4 Ca at 3.71 Å", "Ni": "4 Mg at 2.62 Å and 2 Ca at 2.63 Å"}, "lowest_mixture_of_other_formulas": [{"formula": "CaMg2", "space_group": "P6_3/mmc", "share_of_atoms": 0.48, "formation_energy_eV_per_atom": -0.131, "structure_is_from": "the Materials Project"}, {"formula": "MgNi2", "space_group": "P6_3/mmc", "share_of_atoms": 0.24, "formation_energy_eV_per_atom": -0.167, "structure_is_from": "the Materials Project"}, {"formula": "Ba", "share_of_atoms": 0.2}, {"formula": "CaNi", "space_group": "R-3m", "share_of_atoms": 0.08, "formation_energy_eV_per_atom": -0.114, "structure_is_from": "Alexandria"}], "energy_above_that_mixture_meV_per_atom": 89}, "structure": {"cell": {"a": 5.237, "c": 5.266}, "sites": [["Ba", "1a", 0, 0, 0], ["Ca", "1c", 0.5, 0.5, 0], ["Mg", "2e", 0, 0.5, 0.5], ["Ni", "1d", 0.5, 0.5, 0.5]], "relaxed_in": "r²SCAN", "before_relaxation": {"source": "a calculated one from the Alexandria database", "space_group": "P4/mmm", "cell": {"a": 5.232, "c": 5.329}, "sites": [["Ba", "1a", 0, 0, 0], ["Ca", "1c", 0.5, 0.5, 0], ["Mg", "2e", 0, 0.5, 0.5], ["Ni", "1d", 0.5, 0.5, 0.5]]}}, "notes_on_the_results": {"notes": ["The formation energy is relative to bcc Ba, fcc Ca, hcp Mg and ferromagnetic fcc Ni."]}, "run_times": {"relaxation_and_ground_state": ["The learned potential PET-OMat, first guess at the structure, which DFT may not use (5 atoms): 12 s on 4 vCPUs (AMD EPYC).", "r²SCAN single point, 11 runs: from 6 s (5 atoms, 250 k-points, light settings) to 28 s (5 atoms, 588 k-points, spin-polarised) on 4 vCPUs (Intel Xeon), summing to 2.9 min.", "r²SCAN single point (20 atoms, 64 k-points, spin-polarised, light settings): 36 s on 16 vCPUs (Intel Xeon).", "r²SCAN relaxation, 2 runs (5 atoms, 250 k-points): 12 s (4 steps) and 29 s (spin-polarised, 5 steps) on 4 vCPUs (Intel Xeon).", "r²SCAN single point with band energies (5 atoms, 588 k-points, bands at 157 k-points, spin-polarised): 13 s on 16 vCPUs (Intel Xeon).", "Together these used 28 vCPU-minutes."]}}